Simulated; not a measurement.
{"formula": "SrCaZnBi2", "space_group": "Cmc2_1", "property": "piezoelectric response", "method": {"name": "r²SCAN+rVV10, from the Berry phases and stresses of strained cells, the Born charges and the vibrations at Γ, at 0 K, with the response to a field in r²SCAN", "program": "dft", "known_error": "In our tests of r²SCAN on three crystals like wurtzite, d₃₃ was 2 to 20% from the measured one, and a soft crystal's coefficients, or those whose electrons' and atoms' parts largely cancel, can be much further off."}, "notes": ["The coefficients are the independent ones of one domain, in Voigt's notation, with x along a and y in the plane of a and b. e is for a held strain, and d for a free crystal. Both change sign in the inverted crystal.", "The remaining notes are on the crystal's structure and ground state.", "Without spin–orbit coupling, the gap in r²SCAN+rVV10 of a compound of Pb, Bi or Po can be far wider than the real one, as it is in PbTe and Bi₂Te₃.", "With spin–orbit coupling a gap in r²SCAN+rVV10 is usually too narrow, so it needn't be nearer the real one than the gap without."], "caution": "Some of these results are doubtful; see the notes after them.", "structure": {"cell": {"a": 4.693, "b": 17.901, "c": 7.327}, "sites": [["Sr", "4a", 0, 0.2024, 0], ["Ca", "4a", 0, 0.0142, 0.2841], ["Zn", "4a", 0, 0.4105, 0.124], ["Bi", "4a", 0, 0.1637, 0.5214], ["Bi", "4a", 0, 0.4341, 0.5093]], "relaxed_in": "r²SCAN+rVV10", "starting_structure": "a calculated one, made by putting other elements into a structure from the Materials Project or the Crystallography Open Database and relaxing it with the learned potential PET-OMat"}, "values": {"largest_longitudinal_e_C_per_m2": 0.81, "largest_longitudinal_d_pC_per_N": 19.9, "largest_shear_d_pC_per_N": 25.7, "size_of_hydrostatic_d_pC_per_N": 4.9, "largest_longitudinal_g_mV_m_per_N": 83.8, "largest_thickness_coupling_k2_percent": 5.3, "largest_shear_thickness_coupling_k2_percent": 6.6, "largest_clamped_film_e31f_C_per_m2": 0.77, "largest_harvesting_figure_GPa": 2.6, "e_C_per_m2": {"e15": 0.11, "e24": 0.22, "e31": 0.36, "e32": 0.54, "e33": -0.81}, "d_pC_per_N": {"d15": 3.8, "d24": 14.3, "d31": 5.5, "d32": 9.4, "d33": -19.9}, "elastic_constants_GPa": {"C11": 87.6, "C12": 33.1, "C13": 22.1, "C22": 70.7, "C23": 15.8, "C33": 54.2, "C44": 15.2, "C55": 28.3, "C66": 38.6}}, "ground_state": {"method": "r²SCAN+rVV10", "program": "dft", "energy_above_hull_meV_per_atom": 0, "magnetic_order": "none"}, "notes_on_the_results": {"notes": ["The longitudinal e is largest in size along c, at −0.81 C/m². Of that, −0.34 comes from the electrons with the atoms held, and −0.47 from the atoms' shifts, to which the vibration at 60 cm⁻¹ (56% Bi and 32% Sr, by kinetic energy) gives −0.56.", "A plate's most nearly longitudinal thickness vibration has a coupling k² of up to 5.3%, with the plate's normal along c. Along it, the static permittivity with the cell held is 24.2, and the stiffness against stretching is 54 GPa. A shear thickness vibration's k² is up to 6.6%, with the normal along (x, y, z) = (0.00, 0.55, 0.84). Its motion is along (x, y, z) = (0.00, 0.83, −0.55), with an e of 0.56 C/m² in size and a stiffness at zero field of 22.0 GPa. The static permittivity along that normal is 23.0.", "In a film that its substrate holds in the plane, the transverse coefficient e₃₁,f, which is the charge on its faces for a stretch in the plane, is up to 0.77 C/m² in size, with the film's normal along c. With that normal, e₃₁,f is +0.77 C/m² for a stretch along (x, y, z) = (0.00, 1.00, 0.00), against +0.68 for one across that. Of the +0.77, +0.22 comes from the electrons with the atoms held, and +0.55 from the atoms' shifts, to which the vibration at 60 cm⁻¹ (56% Bi and 32% Sr, by kinetic energy) gives +0.29. The harvesting figure e₃₁,f²/ε is up to 2.6 GPa, with the normal along c, where the film's relative permittivity is 25.6.", "In size, the largest longitudinal d is 19.9 pC/N, along c. The largest voltage coefficient g of a plate with electrodes on its faces, which is d over the free crystal's permittivity, both along its normal, is 83.8 mV m/N, along c. The largest shear coefficient of any cut is 25.7 pC/N in size, with the field along (x, y, z) = (0.00, 0.53, 0.85), and the shear in a plane that contains the field. The hydrostatic coefficient, which is the polarisation that an equal pressure on all sides gives, is 4.9 pC/N in size. For a field along the polar axis, in whichever sense gives the larger result, the least of the three principal strain coefficients is −9.4 pC/N.", "A run warned that its k-mesh is coarse for the Berry phase, since the states at two neighbouring points overlap by only 0.74. So e and the figures that follow from it may be off, by an amount that we haven't tested.", "Spin–orbit coupling closes the gap in r²SCAN+rVV10, so these values, which leave it out, may be far off."]}, "run_times": {"this_property": ["r²SCAN+rVV10 finite-difference Γ-point phonons with their ground state (10 atoms, 160 k-points): 3.0 min on 16 vCPUs (AMD EPYC).", "r²SCAN DFPT permittivity and Born charges with their ground state (10 atoms, 160 k-points, further k-points of its own for the field's response): 88 s on 16 vCPUs (AMD EPYC).", "r²SCAN+rVV10 single point with Berry-phase polarisation, 7 runs (10 atoms, 700 k-points): 27 to 52 s each on 16 vCPUs (AMD EPYC), summing to 4.9 min.", "Together these used 2.5 vCPU-hours."]}}